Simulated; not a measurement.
{"formula": "GeSe", "space_group": "R-3m", "property": "phonon spectrum", "method": {"name": "harmonic phonons by finite displacements in r²SCAN+rVV10", "program": "The DFT code for the forces and phonopy 4.13 for the interpolation, with our own scripts for the force constants and sums", "known_error": "In our tests on crystals that r²SCAN makes metals without moments, the entropy at 298 K was typically 2% from the measured one and at worst 13% too low (13 crystals), the highest optical frequency at Γ, without any longitudinal shift, typically 4% and at worst 14% (14), and the zone's boundary wasn't tested."}, "notes": ["The force constants are from frozen waves at 4 distinct wavevectors, on a superlattice that is at least 7 Å across. The softest waves were calculated again with more k-points.", "The electrons are smeared by 0.15 eV, which weakens any anomaly that comes from the Fermi surface.", "The sums over the modes are given whether or not the crystal survives to each temperature, and leave out anharmonicity, thermal expansion and the electrons' part.", "The k-points can move a metal's low modes far: in our tests a denser mesh raised one by half in one metal, and made a large imaginary one real in another.", "An instability that the Fermi surface causes between the calculated wavevectors could be missed, as could a weak one to a uniform strain.", "The Debye temperature is that of a Debye spectrum with the same mean frequency, and can lie far from the usual one, which rests on the sound waves.", "Wavevectors q are in the reciprocal axes of the conventional cell."], "caution": "Some of these results are doubtful; see the notes after them.", "structure": {"cell": {"a": 3.75, "c": 23.481}, "sites": [["Ge", "6c", 0, 0, 0.2079], ["Se", "6c", 0, 0, 0.4017]], "relaxed_in": "r²SCAN+rVV10", "starting_structure": "a calculated one from the Alexandria database"}, "values": {"has_imaginary_modes": false, "highest_frequency_cm-1": 259, "optical_frequencies_at_gamma_cm-1": [70, 70, 91, 162, 162, 168, 168, 242, 259], "frequencies_at_zone_boundary_cm-1": {"q = (0, 0, 3/2)": [19, 19, 37, 68, 68, 82, 163, 163, 168, 168, 245, 259], "q = (0, 1/2, 1)": [79, 83, 96, 103, 114, 124, 150, 151, 177, 188, 221, 231], "q = (1/2, 0, 1/2)": [80, 81, 95, 106, 112, 126, 149, 153, 175, 188, 223, 230]}, "dispersion_cm-1": {"(ζ, 0, 0)": {"ζ = 0": [0, 0, 0, 70, 70, 91, 162, 162, 168, 168, 242, 259], "ζ = 3/8*": [66, 76, 85, 89, 115, 128, 152, 155, 179, 192, 221, 229], "ζ = 3/4*": [40, 64, 69, 75, 104, 107, 156, 162, 179, 190, 228, 236], "ζ = 9/8*": [29, 39, 53, 69, 81, 84, 161, 167, 169, 176, 239, 252], "ζ = 3/2": [79, 83, 96, 103, 114, 124, 150, 151, 177, 188, 221, 231]}, "(ζ, ζ, 0)": {"ζ = 0": [0, 0, 0, 70, 70, 91, 162, 162, 168, 168, 242, 259], "ζ = 1/6*": [45, 71, 79, 84, 107, 108, 157, 162, 182, 195, 223, 228], "ζ = 1/4*": [75, 75, 99, 107, 116, 120, 162, 166, 183, 198, 210, 211], "ζ = 1/3*": [85, 87, 93, 93, 134, 136, 168, 168, 190, 190, 198, 203], "ζ = 1/2": [79, 83, 96, 103, 114, 124, 150, 151, 177, 188, 221, 231]}, "(0, 0, ζ)": {"ζ = 0": [0, 0, 0, 70, 70, 91, 162, 162, 168, 168, 242, 259], "ζ = 3/8*": [7, 7, 13, 70, 70, 90, 162, 162, 168, 168, 243, 259], "ζ = 3/4*": [13, 13, 25, 69, 69, 87, 163, 163, 168, 168, 244, 259], "ζ = 9/8*": [18, 18, 33, 68, 68, 84, 163, 163, 168, 168, 244, 259], "ζ = 3/2": [19, 19, 37, 68, 68, 82, 163, 163, 168, 168, 245, 259]}}, "density_of_states": {"bin_width_cm-1": 20, "percent_of_modes": [0, 2, 3, 13, 14, 11, 5, 9, 13, 12, 6, 9, 2]}, "mean_frequency_cm-1": 139, "mean_frequency_by_element_cm-1": {"Ge": 141, "Se": 136}, "debye_temperature_of_the_mean_frequency_K": 266, "widest_gap_cm-1": 12, "branch_groups": [{"branches": 6, "range_cm-1": [0, 136], "kinetic_energy_percent": {"Se": 52, "Ge": 48}}, {"branches": 6, "range_cm-1": [148, 259], "kinetic_energy_percent": {"Ge": 52, "Se": 48}}], "zero_point_energy_meV_per_atom": 25.8, "vibrational_free_energy_meV_per_atom": {"50 K": 25, "100 K": 20, "200 K": -3, "298 K": -38, "600 K": -187, "1000 K": -444}, "vibrational_entropy_J_per_K_mol_atoms": {"50 K": 5.1, "100 K": 14.5, "200 K": 28.9, "298 K": 38.2, "600 K": 55.2, "1000 K": 67.9}, "isochoric_heat_capacity_J_per_K_mol_atoms": {"50 K": 9.3, "100 K": 17.8, "200 K": 22.7, "298 K": 23.9, "600 K": 24.7, "1000 K": 24.8}, "isochoric_specific_heat_at_298_K_J_per_g_K": 0.315, "mean_on_site_force_constant_N_per_m": {"Ge": 101, "Se": 100}, "rms_displacement_along_one_axis_at_298_K_Å": null, "rms_displacement_along_one_axis_at_0_K_Å": null, "rms_displacement_by_axis_at_298_K_Å": null}, "measured": ["Measured on GeSe (Pnma): heat capacity 49.88 J/(mol K) (298.15 K).", "Measured on GeSe (Pnma): heat capacity 49.9 J/(mol K), or 24.9 J/(K·mol of atoms) (298 K).", "Measured on GeSe (Pnma): heat capacity 49.9 J/(mol K) (298 K).", "Measured on GeSe (gamma, hexagonal layered, P63mc): highest zone-centre phonon 269 cm⁻¹ (Raman spectroscopy).", "Measured on GeSe (Pnma): standard entropy 79.64 J/(mol K), or 39.82 J/(K·mol of atoms) (298.15 K).", "Measured on GeSe (Pnma): standard entropy 78.2 J/(mol K), or 39.1 J/(K·mol of atoms) (298 K).", "Measured on GeSe (Pnma): standard entropy 78.241 J/(mol K), or 39.12 J/(K·mol of atoms) (298 K)."], "ground_state": {"method": "r²SCAN+rVV10", "program": "dft", "energy_above_hull_meV_per_atom": 0, "magnetic_order": "none"}, "notes_on_the_results": {"notes": ["No mode is imaginary at the wavevectors that were calculated. Between them the interpolation dips to 4i cm⁻¹ in a few modes, which is probably its own error.", "The zone's boundary is listed only where a wave doubles the cell. The softest mode there has 51% of its kinetic energy on Se and 49% on Ge, and moves the atoms mostly perpendicular to c.", "The displacements are unsettled and may be far off, and the sums at 50 to 200 K are less sure than the rest, since they rest on the longest waves, which the interpolation makes too soft.", "It's calculated as a metal, without LO–TO splitting, so if the real crystal has a gap, the top of each band of modes may be too low.", "The dispersion's lines are in the reciprocal axes of the conventional cell, and run from Γ up to the wave that doubles the primitive cell. A point with * is interpolated, which is least sure for the lowest branches, and can make a real mode imaginary. On a superlattice under 10 Å across, a low mode with * can be off by half or more, as one was in our test of HfVGe. Here the interpolation may well make the lowest modes too soft.", "The remaining notes are on the crystal's structure and ground state.", "The ground state's bands, in r²SCAN+rVV10, touch or overlap only slightly, and that functional can close a real gap."]}, "run_times": {"this_property": ["r²SCAN+rVV10 single point (4 atoms, 1,936 k-points): 20 s on 4 vCPUs (AMD EPYC).", "r²SCAN+rVV10 single point, 17 runs: from 10 s (4 atoms, 3,200 k-points) to 75 s (8 atoms, 1,600 k-points) on 16 vCPUs (AMD EPYC), summing to 12 min.", "phonopy, phonon spectrum and thermal properties from given force constants (4 atoms): 2 s on 4 vCPUs (AMD EPYC).", "phonopy, phonon density of states from given force constants (4 atoms): 2 s on 4 vCPUs (AMD EPYC).", "phonopy, phonon dispersion from given force constants (4 atoms): 2 s on 4 vCPUs (AMD EPYC).", "Together these used 3.1 vCPU-hours."]}}